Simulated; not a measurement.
{"property": "core-level binding energies and their shifts (XPS)", "surface": "bare InP(110)", "species": "The face's own top atoms, with nothing added.", "structure_from": "r²SCAN+rVV10 in our DFT code relaxed it.", "series": ["Core levels of the bare (110) faces of zinc-blende semiconductors, changing the compound"], "slab": "The slab was cut from the bulk crystal, with 5 atomic layers and a bare, relaxed back. The lowest 2 are held. Here its cell has 30 In and 30 P in all, on 1.47 nm².", "definition": "A binding energy is the energy that takes one electron out of that atom's core shell, with the other electrons relaxed and the nuclei held, as in the main line of an X-ray photoelectron spectrum (XPS). It counts from the clean face's vacuum level, with the substrate's own lines held where they are on the clean face, as spectra are aligned in practice. A measured spectrum counts from the sample's Fermi level, and so lies several eV lower, so it's the distances between the lines here, the substrate's included, that compare with one. A shift is this line less the other, so that a positive one is a higher binding energy. Its initial-state part is the change in the depth of the shell's Kohn–Sham level without a hole, and its final-state part is the rest, which is negative where the hole is better screened. Satellites, multiplets and vibrations are left out.", "method": "Plane-wave PAW DFT in VASP 6.6.1, in r²SCAN, HSE06 and PBEsol, all on that one structure, with a cutoff of 450 eV, real-space projectors, Gaussian smearing of 0.05 eV, a shifted 2×2 mesh, and the Coulomb kernel cut off across the vacuum. The PAW files are In_d and P_GW. Each energy is the difference of two self-consistent total energies, with and without the hole (ΔSCF). The hole is spherical and has no spin, and the rest of the core is frozen. The runs have no spin. The electron leaves the slab. Our own classical correction turns the thin slab, with a hole in every cell, into a thick solid with one hole. It treats the hole as a charge in a layered dielectric (after Komsa and Pasquarello, Phys. Rev. Lett. 110, 095505, 2013), whose permittivity is the slab's own answer to a field in r²SCAN. With a hole the bands' fillings are held, with few or no empty bands, so VASP's warnings of too few bands and of their order are expected. The energy is minimised until a step gains under 3 meV, or for at most 16 steps (twice, if those still gain over 30), in PBEsol from the ground state's orbitals, and then in each other functional from the last one's. That aims at the state which grows out of the ground state, though where the hole pulls an empty level down, electrons can drift into it. HSE06 took one point of that mesh, plus r²SCAN's change from there to the whole mesh. Charges are Bader's, from critic2, and count the hole's own. They're only a rough guide to a shift, since a hole makes its atom's basin swell, and the border between two atoms of one element moves easily. A bond here is a distance within about 0.4 Å of the sum of two covalent radii.", "scale": "The calculation gives only differences, so each functional is made to match one measured line of each element, which no shift depends on: P 2p3/2 at 137.04 eV in PH3 gas (our estimate from the 136.87 eV of Perry et al., 1974, on a later calibration); In 3d5/2 at 443.9 eV from the Fermi level in indium (as given by the X-Ray Data Booklet), with HSE06 made to match r²SCAN on InMe3 gas instead. ", "known_errors": "Our lab check was on bare and ended faces of Si, Ge, diamond and SiC, small organic molecules on Si and Ge, and bare III–V faces. r²SCAN missed 31 measured shifts between two lines of one element in one sample by 0.12 eV on average, or 25% of their mean size (HSE06 by 0.12 eV and PBEsol by 0.14 eV), and by 0.6 at most, and had the right sign in 24 of the 25 of 0.2 eV or more. It missed 6 distances between lines of unlike elements by 0.17 eV on average, or 0.06% (HSE06 by 0.16 eV and PBEsol by 0.24 eV), and by 0.3 at most. In a change of those from one species or surface to another it missed by 0.23 eV, or 25% of the changes' mean size. That met our own marks. The scale of In is set in a metallic crystal, and carries over to other materials less well. On such scales r²SCAN's binding energies of gases were off from measurements by -0.1 to +0.1 eV for Sn, -1.2 to -0.3 eV for Ti, -1.1 to -0.3 eV for Cr, +0.3 to +0.4 eV for Fe and +0.2 to +0.9 eV for Co (at most 0.3%), and no other element was tested. A distance between such a line and another element's has that error too, and shifts between like compounds should be surer. On the molecules by which we chose the PAW files, r²SCAN's shifts differed on average from those of all-electron PySCF, whose whole core relaxes, by 0.25 eV for P (7%; 6 molecules; 0.10 eV in the final-state part alone) and 0.04 eV for In (2%; 3 molecules; 0.08 eV in the final-state part alone). In tests on a few insulators and semiconductors, a line moved by 0.03 eV on average and 0.16 at most with the holes twice as far apart, at the same coverage (21 holes, in PBEsol); by 0.03 eV on average and 0.10 at most with a thicker slab (9 holes, in PBEsol); by 0.01 eV on average and 0.08 at most with a finer k-mesh (15 holes, in PBEsol); by 0.03 eV on average and 0.13 at most with a cutoff of 600 eV and exact projectors (9 holes, in r²SCAN). Between our thin slabs of one compound, the distance of the substrate's own lines from each other varies by up to about 0.4 eV (0.7 in SrTiO₃). A line also depends on its structure: bonds 0.02 Å shorter moved one molecule's Hf 4f by 0.22 eV.", "substrate": {"about": "Its own lines are of a hole on one atom near the clean slab's middle, which is only 4 Å under its outermost atoms, moved by their initial-state shifts to the mean of that element's atoms there.", "binding_energy_eV": {"In 3d5/2": {"r²SCAN": 449.21, "HSE06": 449.18, "PBEsol": 449.12}, "P 2p3/2": {"r²SCAN": 133.32, "HSE06": 133.34, "PBEsol": 133.51}}, "electronic_permittivity_in_the_slab's_middle_in_r²SCAN": 10.1}, "lines": [{"line": "P 2p3/2", "atom": "P1", "which_is": "P bonded to 3 In", "atoms_like_it_with_itself": 6, "bond_lengths_ang": {"In": [2.51, 2.51, 2.57]}, "height_over_the_clean_face's_outermost_heavy_atom_ang": 0.0, "binding_energy_eV": {"r²SCAN": 133.15, "HSE06": 133.17, "PBEsol": 133.35}, "shifts": [{"from": "the substrate's own line", "eV": {"r²SCAN": -0.17, "HSE06": -0.17, "PBEsol": -0.16}, "initial-state_part_in_r²SCAN_eV": -0.26, "final-state_part_in_r²SCAN_eV": 0.09}], "in_r²SCAN": {"bader_charge_without_and_with_the_hole_e": [-0.8, -0.83], "correction_for_the_hole's_images_already_included_eV": 1.9}}, {"line": "In 3d5/2", "atom": "In2", "which_is": "In bonded to 3 P", "atoms_like_it_with_itself": 6, "bond_lengths_ang": {"P": [2.51, 2.51, 2.52]}, "height_over_the_clean_face's_outermost_heavy_atom_ang": -0.7, "binding_energy_eV": {"r²SCAN": 449.51, "HSE06": 449.51, "PBEsol": 449.4}, "shifts": [{"from": "the substrate's own line", "eV": {"r²SCAN": 0.29, "HSE06": 0.33, "PBEsol": 0.28}, "initial-state_part_in_r²SCAN_eV": 0.17, "final-state_part_in_r²SCAN_eV": 0.12}], "in_r²SCAN": {"bader_charge_without_and_with_the_hole_e": [0.84, 0.95], "correction_for_the_hole's_images_already_included_eV": 1.89}}], "agreement_of_the_functionals": {"shifts_whose_sign_they_agree_on": 2, "shifts_whose_sign_they_disagree_on": 0, "their_mean_span": "0.03 eV, or 13% of the shifts' mean size"}, "structure": {"about": "In Å, with z along the outward normal. The atoms with lines are numbered, and the slab's nearest atoms follow.", "cell_ang": [[12.486, 0.0, 0.0], [0.0, 11.772, 0.0], [0.0, 0.0, 19.0]], "atoms": ["P1 0.00 0.00 0.00", "In2 -6.24 -7.13 -0.65", "In 2.08 -1.24 -0.65", "In -2.08 -1.24 -0.65", "P -8.32 -5.88 0.00", "P -4.16 -5.88 0.00", "P -6.24 -9.02 -2.31", "In 0.00 1.27 -2.23"]}, "run_times": ["the ground state of a slab in VASP, in PBEsol and then r²SCAN, with its answer to a field (60 atoms): 506 s on 16 vCPUs (AMD EPYC).", "the ground state of a slab in VASP, in PBEsol and then r²SCAN and then HSE06 (60 atoms): 1,480 s on 16 vCPUs (AMD EPYC).", "a core hole of a slab in VASP, in PBEsol and then r²SCAN, 4 runs (60 atoms): 325 to 428 s each on 16 vCPUs (AMD EPYC).", "a core hole of a slab in VASP, in PBEsol and then r²SCAN and then HSE06, 4 runs (60 atoms): 1,208 to 1,452 s each on 16 vCPUs (AMD EPYC)."]}